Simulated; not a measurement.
{"material": "amorphous SiO₂/largely crystalline HfO₂ with an oxide layer of 75% Sn and 25% La", "family": "dipole layers between amorphous silica and largely crystalline hafnia", "design": {"dopant": "Sn", "codopant": "La", "share": 25}, "added_cations_1e14_per_cm2": {"La": 1.81, "Sn": 5.44}, "method": "Learned potentials made this structure. NEP89 quenched the two films, and PET-MAD relaxed them, and then, with every mass set to 25 u, melted the middle of the stack at 5000 K, held it at 3200 K for 4.5 ps, cooled it to 1400 K in 9 ps and then to 100 K, and relaxed it. r²SCAN at 500 eV (PAW, Γ point, dipole correction) then relaxed it for up to 12 steps, towards 0.12 eV/Å. Atoms tagged 0 stayed where the potentials put them, and those tagged 2 moved as one body. The undoped stacks' and crystalline oxides' values were calculated beforehand in the DFT code, with the same PAW files. A threshold shift is the vacuum step of a blank, which is the same stack with a layer of HfO₂, less this stack's.", "check_against_measurements": "This method missed its check: for six elements, differences between mean shifts were 0.32 V off, where 0.25 was allowed and predicting no change gives 0.44. That supports a large change's direction, and not its size. The other quantities are unchecked. No measured shift was compared for Sn.", "limits": "There is no silicon channel, gate metal or fixed charge, and the layer was put at the interface by hand. The potentials have no explicit long-range electrostatics. PET-MAD's energies favour large dipoles more than r²SCAN's do, so it probably exaggerates differences between layers. The slab's free faces can set its gap. The melt's height is fixed by an assumed volume for each oxide, which the added thickness mostly repeats.", "note": "This is one small glass. Its step scatters from glass to glass by 0.6 to 1.2 V, depending on the layer, so only the mean of many is a prediction. A state's shares are as the DFT code divides it among the atoms, and another division would give other shares.", "zero_of_the_shifts": "The blank only adds HfO₂ to HfO₂, which should shift nothing, yet its vacuum step lies 0.26 ± 0.05 V from that of the stack with no layer, for an unknown cause. So the zero of these shifts is unsure by about that much, and those from the blank were mostly more negative than the measured ones. This layer's mean shift is negative from the blank and positive from the stack with no layer, so the calculation doesn't show which way it moves a threshold.", "threshold_shift_of_all_cells_V": {"mean": -0.218, "standard_error": 0.074, "cells": 124, "mean_from_the_stack_with_no_layer": 0.048}, "r2SCAN": {"vacuum_step_hafnia_less_silica_eV": -0.086, "slab_gap_eV": 3.073, "highest_filled_state_shares": {"O": 0.96, "Si": 0.0, "Hf": 0.04, "Sn": 0.0, "La": 0.0}, "lowest_empty_state_shares": {"O": 0.61, "Si": 0.04, "Hf": 0.06, "Sn": 0.27, "La": 0.02}, "threshold_shift_V": -1.775, "largest_force_left_eV_per_angstrom": 0.108, "dopants": {"La": {"effective_coordination_number": 4.37, "oxygen_bond_angstrom": 2.388, "share_of_its_oxygens_on_Si": 0.45, "share_of_its_oxygens_on_Hf": 0.45}, "Sn": {"effective_coordination_number": 4.9, "oxygen_bond_angstrom": 2.017, "share_of_its_oxygens_on_Si": 0.2, "share_of_its_oxygens_on_Hf": 0.64}}, "Si_O_Si_bridges": 44, "oxygens_on_one_Si": 8, "O_O_bonds": 0}, "structure_from_the_learned_potentials": {"cell_angstrom": [10.5, 10.5, 29.0], "elements": "O O O O Si O Si O O O O O Si O O Si Si Si O Si Si O O O Si O Si O O Si O O O Si O O O O O Si Si O O Si O O O O O Si Si O O O O O O Si Si O Si O O O Si Si O O Si O O Si O Hf Hf O O O O O O O O O O O O Hf O O Hf Hf O O O Hf Hf O O Hf O Hf Hf O Hf Hf Hf Hf O O Hf O Hf O O O O O O O O O O Hf O O O O Hf Hf Hf Hf O O O O Hf O Hf O O Hf O O Sn Sn O O O La Sn O O O O O O O O O Sn O La O O Sn Sn", "tags": "01001111001000010100011011110001001000001110110010001011111100011010110121211222221112211222122211121112112111222212111121112122211212222221211111111111111111111111111", "positions_angstrom": [[7.958, 3.794, 7.47], [6.27, 9.281, 9.97], [5.118, 6.359, 5.17], [9.864, 5.05, 5.919], [2.93, 9.617, 9.433], [0.904, 2.747, 9.628], [3.32, 4.468, 10.802], [4.811, 9.498, 14.141], [9.252, 0.925, 7.621], [0.346, 1.408, 5.488], [4.709, 3.922, 11.496], [6.62, 9.999, 7.484], [1.799, 3.466, 8.432], [5.679, 4.941, 7.258], [5.818, 0.955, 5.31], [10.263, 7.45, 12.05], [1.825, 1.175, 6.166], [3.823, 8.214, 14.431], [1.164, 7.209, 6.376], [4.845, 2.131, 5.861], [5.746, 4.946, 5.626], [6.338, 3.717, 9.497], [6.106, 1.676, 11.085], [1.703, 10.051, 6.171], [1.009, 1.225, 10.276], [2.457, 8.645, 15.113], [8.474, 5.332, 11.146], [6.784, 10.104, 12.367], [5.318, 7.782, 7.499], [0.31, 5.913, 6.95], [3.46, 8.271, 5.824], [2.205, 4.108, 11.929], [8.858, 8.914, 8.65], [5.643, 9.071, 8.432], [2.944, 8.63, 10.73], [2.117, 8.838, 8.25], [7.311, 4.863, 5.161], [4.976, 3.59, 5.109], [1.847, 2.175, 7.454], [2.095, 8.552, 6.651], [9.205, 7.414, 9.231], [7.089, 8.218, 14.144], [8.101, 0.56, 10.055], [9.296, 1.217, 5.991], [9.101, 6.288, 12.342], [3.126, 3.898, 9.288], [4.357, 10.012, 8.75], [9.771, 6.56, 7.976], [8.081, 6.396, 9.927], [6.4, 3.652, 7.942], [5.002, 7.804, 5.899], [8.697, 2.614, 5.415], [10.21, 7.753, 10.448], [8.28, 0.032, 5.442], [0.408, 5.671, 18.267], [0.064, 0.112, 9.629], [3.411, 6.084, 10.748], [9.123, 10.486, 8.935], [6.75, 0.143, 10.847], [1.305, 6.894, 12.159], [6.719, 10.214, 5.846], [3.318, 1.574, 5.588], [5.481, 2.404, 7.371], [7.248, 0.076, 14.968], [6.415, 9.685, 13.894], [8.514, 4.124, 5.973], [2.461, 0.565, 10.002], [6.064, 8.851, 5.222], [6.152, 3.305, 11.018], [4.526, 7.063, 15.388], [1.253, 4.799, 7.683], [2.786, 7.298, 11.633], [6.364, 2.389, 22.067], [7.284, 9.389, 19.872], [7.829, 2.387, 23.46], [8.496, 2.218, 18.266], [8.118, 4.081, 20.01], [1.111, 5.89, 22.07], [1.111, 9.394, 22.067], [1.114, 2.393, 22.077], [9.087, 9.403, 21.869], [3.875, 7.643, 23.826], [0.636, 2.467, 18.181], [6.675, 10.313, 18.112], [8.354, 5.719, 18.211], [6.681, 4.135, 23.889], [3.838, 9.404, 21.87], [4.785, 0.501, 18.411], [0.19, 8.064, 16.869], [3.873, 4.141, 23.837], [5.251, 7.638, 22.36], [7.834, 5.886, 23.459], [1.038, 10.136, 18.348], [1.436, 7.642, 23.879], [9.089, 2.39, 21.878], [5.245, 0.64, 22.359], [7.187, 1.359, 16.597], [2.736, 7.092, 18.438], [6.465, 5.169, 14.558], [10.495, 0.643, 22.362], [0.394, 4.082, 20.235], [1.955, 9.06, 17.086], [1.653, 5.95, 19.756], [6.686, 7.638, 23.885], [8.506, 4.461, 14.951], [9.816, 0.558, 18.695], [7.834, 9.391, 23.456], [1.744, 2.469, 19.929], [0.299, 7.451, 20.16], [8.918, 9.27, 18.511], [2.583, 5.89, 23.456], [6.361, 9.389, 22.07], [2.582, 2.391, 23.464], [9.121, 4.142, 23.833], [7.402, 2.963, 15.594], [1.43, 0.64, 23.888], [3.403, 1.904, 18.888], [2.826, 4.303, 19.512], [3.886, 9.297, 17.883], [5.597, 4.013, 20.268], [9.12, 0.639, 23.834], [9.696, 3.714, 13.581], [9.809, 3.838, 16.401], [6.967, 5.758, 19.769], [6.678, 0.64, 23.885], [8.026, 7.48, 19.985], [3.872, 0.643, 23.833], [1.433, 4.144, 23.891], [10.498, 7.643, 22.357], [7.156, 2.308, 19.981], [9.61, 7.351, 18.534], [10.497, 4.139, 22.365], [0.404, 0.999, 20.321], [9.088, 5.892, 21.873], [9.126, 7.644, 23.826], [3.841, 5.888, 21.873], [2.582, 9.394, 23.454], [3.838, 2.395, 21.878], [5.246, 4.136, 22.364], [6.426, 7.802, 17.27], [6.362, 5.886, 22.074], [9.595, 4.07, 18.494], [5.547, 7.725, 20.065], [6.005, 2.406, 18.266], [6.594, 6.874, 15.55], [0.499, 2.141, 16.137], [5.07, 0.976, 16.43], [0.62, 1.541, 11.814], [8.248, 0.611, 20.186], [9.321, 8.883, 15.145], [3.513, 1.875, 15.53], [10.054, 8.643, 13.071], [4.468, 2.486, 13.952], [7.283, 4.308, 11.708], [1.796, 2.912, 14.882], [5.445, 5.563, 18.28], [9.718, 4.405, 10.692], [2.074, 0.627, 16.207], [8.59, 6.458, 15.535], [5.64, 0.592, 20.276], [4.465, 3.77, 18.473], [9.555, 0.742, 16.401], [4.224, 4.6, 14.19], [3.918, 3.683, 16.53], [3.675, 7.395, 12.999], [0.331, 3.47, 12.034], [4.693, 7.465, 18.247]]}, "structure_after_r2SCAN": {"cell_angstrom": [10.5, 10.5, 29.0], "elements": "O O O O Si O Si O O O O O Si O O Si Si Si O Si Si O O O Si O Si O O Si O O O Si O O O O O Si Si O O Si O O O O O Si Si O O O O O O Si Si O Si O O O Si Si O O Si O O Si O Hf Hf O O O O O O O O O O O O Hf O O Hf Hf O O O Hf Hf O O Hf O Hf Hf O Hf Hf Hf Hf O O Hf O Hf O O O O O O O O O O Hf O O O O Hf Hf Hf Hf O O O O Hf O Hf O O Hf O O Sn Sn O O O La Sn O O O O O O O O O Sn O La O O Sn Sn", "tags": "01001111001000010100011011110001001000001110110010001011111100011010110121211222221112211222122211121112112111222212111121112122211212222221211111111111111111111111111", "positions_angstrom": [[7.958, 3.794, 7.47], [6.286, 9.285, 9.953], [5.118, 6.359, 5.17], [9.864, 5.05, 5.919], [2.94, 9.606, 9.434], [0.922, 2.732, 9.624], [3.401, 4.47, 10.74], [5.006, 9.426, 14.039], [9.252, 0.925, 7.621], [0.346, 1.408, 5.488], [4.784, 3.96, 11.45], [6.62, 9.999, 7.484], [1.799, 3.466, 8.432], [5.679, 4.941, 7.258], [5.818, 0.955, 5.31], [10.372, 7.438, 11.993], [1.825, 1.175, 6.166], [4.022, 8.141, 14.322], [1.164, 7.209, 6.376], [4.845, 2.131, 5.861], [5.746, 4.946, 5.626], [6.374, 3.678, 9.49], [6.141, 1.666, 11.09], [1.703, 10.051, 6.171], [1.025, 1.201, 10.272], [2.635, 8.562, 14.96], [8.552, 5.332, 11.134], [6.943, 10.068, 12.298], [5.318, 7.782, 7.499], [0.31, 5.913, 6.95], [3.46, 8.271, 5.824], [2.296, 4.108, 11.866], [8.858, 8.914, 8.65], [5.643, 9.071, 8.432], [2.995, 8.626, 10.724], [2.117, 8.838, 8.25], [7.311, 4.863, 5.161], [4.976, 3.59, 5.109], [1.847, 2.175, 7.454], [2.095, 8.552, 6.651], [9.227, 7.419, 9.231], [7.273, 8.121, 14.023], [8.111, 0.588, 10.003], [9.296, 1.217, 5.991], [9.211, 6.29, 12.307], [3.157, 3.872, 9.244], [4.357, 10.012, 8.75], [9.771, 6.56, 7.976], [8.115, 6.41, 9.943], [6.4, 3.652, 7.942], [5.002, 7.804, 5.899], [8.697, 2.614, 5.415], [10.297, 7.736, 10.39], [8.28, 0.032, 5.442], [0.672, 5.492, 18.109], [0.082, 0.098, 9.61], [3.464, 6.082, 10.625], [9.139, 10.481, 8.925], [6.789, 0.146, 10.816], [1.407, 6.86, 12.111], [6.719, 10.214, 5.846], [3.318, 1.574, 5.588], [5.481, 2.404, 7.371], [7.491, -0.029, 14.851], [6.619, 9.594, 13.808], [8.514, 4.124, 5.973], [2.475, 0.554, 9.994], [6.064, 8.851, 5.222], [6.219, 3.294, 11.021], [4.73, 7.019, 15.298], [1.253, 4.799, 7.683], [2.883, 7.261, 11.581], [6.672, 2.212, 21.887], [7.566, 9.223, 19.682], [8.137, 2.209, 23.279], [8.774, 2.057, 18.131], [8.389, 3.917, 19.875], [1.419, 5.712, 21.89], [1.419, 9.216, 21.886], [1.422, 2.215, 21.896], [9.395, 9.225, 21.689], [4.183, 7.466, 23.645], [0.915, 2.303, 18.034], [6.973, 10.21, 17.931], [8.602, 5.506, 18.027], [6.989, 3.958, 23.709], [4.146, 9.226, 21.69], [5.06, 0.352, 18.229], [0.471, 7.866, 16.717], [4.181, 3.964, 23.656], [5.559, 7.46, 22.18], [8.142, 5.709, 23.278], [1.303, 9.953, 18.153], [1.744, 7.465, 23.698], [9.397, 2.213, 21.697], [5.553, 0.462, 22.179], [7.458, 1.257, 16.469], [2.967, 6.971, 18.263], [6.658, 5.08, 14.551], [10.803, 0.465, 22.181], [0.685, 3.911, 20.074], [2.233, 8.828, 16.976], [1.904, 5.776, 19.598], [6.994, 7.46, 23.705], [8.73, 4.416, 14.956], [10.1, 0.384, 18.538], [8.142, 9.214, 23.275], [2.037, 2.296, 19.774], [0.572, 7.288, 19.97], [9.191, 9.096, 18.306], [2.891, 5.712, 23.275], [6.669, 9.211, 21.89], [2.89, 2.213, 23.284], [9.429, 3.964, 23.652], [7.65, 2.878, 15.496], [1.737, 0.462, 23.708], [3.689, 1.738, 18.741], [3.096, 4.151, 19.326], [4.17, 9.142, 17.74], [5.873, 3.849, 20.084], [9.428, 0.462, 23.654], [9.844, 3.756, 13.509], [10.096, 3.697, 16.285], [7.236, 5.59, 19.59], [6.986, 0.462, 23.704], [8.302, 7.301, 19.795], [4.179, 0.465, 23.652], [1.741, 3.966, 23.71], [10.806, 7.465, 22.177], [7.44, 2.132, 19.823], [9.87, 7.159, 18.354], [10.805, 3.962, 22.184], [0.72, 0.806, 20.14], [9.396, 5.715, 21.693], [9.433, 7.466, 23.646], [4.149, 5.71, 21.693], [2.89, 9.217, 23.274], [4.146, 2.217, 21.698], [5.554, 3.958, 22.184], [6.67, 7.679, 17.198], [6.67, 5.708, 21.893], [9.872, 3.893, 18.374], [5.817, 7.54, 19.918], [6.281, 2.268, 18.103], [6.808, 6.812, 15.459], [0.789, 2.007, 15.997], [5.33, 0.858, 16.262], [0.639, 1.534, 11.798], [8.543, 0.429, 20.021], [9.551, 8.819, 15.096], [3.77, 1.72, 15.34], [10.196, 8.656, 12.979], [4.712, 2.438, 13.803], [7.368, 4.293, 11.676], [2.034, 2.782, 14.701], [5.684, 5.41, 18.095], [9.793, 4.422, 10.638], [2.347, 0.516, 16.074], [8.812, 6.433, 15.481], [5.932, 0.414, 20.089], [4.733, 3.61, 18.312], [9.82, 0.624, 16.253], [4.39, 4.535, 14.168], [4.128, 3.519, 16.395], [3.838, 7.308, 12.9], [0.432, 3.479, 11.96], [4.936, 7.308, 18.136]]}, "run_times": ["melt and quench of 2 cells with the learned potential PET-MAD, 64 runs (167 atoms): 2,199 to 6,487 s each on 4 vCPUs (AMD EPYC, Intel Xeon).", "r²SCAN relaxation, 127 runs (167 atoms): 126 to 1,233 s each on 16 vCPUs (AMD EPYC, Intel Xeon).", "HSE06 single point, 4 runs (167 atoms): 661 to 1,401 s each on 16 vCPUs (AMD EPYC, Intel Xeon)."]}